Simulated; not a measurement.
{"formula": "C7H5Cl2NS", "space_group": "P2_1/c", "property": "spin–orbit splittings at the band edges", "method": {"name": "r²SCAN with spin–orbit coupling", "program": "dft", "known_error": "In our tests on 11 semiconductors with no atom heavier than tellurium, r²SCAN's split-off energies were typically 5% under the measured ones (in Carrier and Wei, arXiv:cond-mat/0403409), while its gaps are usually too narrow, and its spin splittings have had only one test against measurement (Sakano et al., arXiv:1205.3005)."}, "notes": ["The bands, and so the gap, were made self-consistent with spin–orbit coupling, with no atom moved.", "The crystal has an inversion, which with time reversal keeps every level twofold, so no band's spins are split.", "Coordinates of k are in the reciprocal axes of the conventional cell.", "The remaining notes are on the crystal's structure and ground state.", "In a crystal of molecules, the gap in r²SCAN+rVV10 was typically 35 to 45% narrower than by G₀W₀ in our tests."], "structure": {"cell": {"a": 7.416, "b": 15.575, "c": 7.862, "beta": 115.65}, "sites": [["C", "4e", 0.0066, 0.0437, 0.2834], ["C", "4e", 0.0473, 0.0397, 0.7809], ["C", "4e", 0.0979, 0.6125, 0.3277], ["C", "4e", 0.2103, 0.0559, 0.9549], ["C", "4e", 0.2539, 0.5987, 0.5045], ["C", "4e", 0.3086, 0.5151, 0.5654], ["C", "4e", 0.3134, 0.1975, 0.9144], ["H", "4e", 0.0546, 0.6773, 0.2765], ["H", "4e", 0.1324, 0.0545, 0.4188], ["H", "4e", 0.29, 0.1744, 0.7753], ["H", "4e", 0.3147, 0.1541, 0.159], ["H", "4e", 0.3328, 0.6517, 0.5954], ["N", "4e", 0.2764, 0.1395, 0.0197], ["S", "4e", 0.3953, 0.2037, 0.4795], ["Cl", "4e", 0.0988, 0.6232, 0.8547], ["Cl", "4e", 0.4965, 0.5036, 0.2157]], "relaxed_in": "r²SCAN+rVV10", "starting_structure": "a measured one from the Crystallography Open Database"}, "values": {"r²SCAN_gap_without_the_coupling_eV": 2.94, "r²SCAN_gap_with_the_coupling_eV": 2.94, "valence_top_at": "near k = (0.37, 0, −0.29)", "conduction_bottom_at": "Γ", "valence_spin_splitting_meV": 0, "valence_spin_splitting_coefficient_α_eV_Å": 0, "conduction_spin_splitting_meV": 0, "conduction_spin_splitting_coefficient_α_eV_Å": 0}, "ground_state": {"method": "r²SCAN+rVV10", "program": "dft", "energy_above_hull_meV_per_atom": 305, "magnetic_order": "none"}, "notes_on_the_results": {"notes": ["Without the coupling, neither edge is a threefold level that lies clear of the other bands, so no split-off energy is given.", "The remaining notes are on the crystal's structure and ground state.", "Its volume ends 6% smaller than in the measured structure from which it began. The calculation leaves out thermal and zero-point expansion."]}, "run_times": {"this_property": ["r²SCAN single point, 2 runs (64 atoms): 18 s (12 k-points) and 30 s (60 k-points) on 16 vCPUs (Intel Xeon).", "r²SCAN single point with band energies, 3 runs (64 atoms, 12 k-points): from 19 s (bands at 10 k-points) to 38 s (bands at 29 k-points) on 16 vCPUs (Intel Xeon), summing to 81 s.", "r²SCAN+SOC single point with band energies (64 atoms, 12 k-points, with a search for the band edges over many further k-points): 33 s on 16 vCPUs (Intel Xeon).", "Together these used 43 vCPU-minutes."]}}